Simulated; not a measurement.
{"formula": "Sr2Zn4InGe3", "space_group": "P-4m2", "property": "surface energy and work function", "of": {"face": "(0 0 1)", "terminations": ["Sr, with Ge at 1.19 Å beneath it as cut", "Zn, with InGe at 1.58 Å beneath it as cut"]}, "method": {"name": "r²SCAN on a slab", "program": "dft", "known_error": "In our r²SCAN tests, work functions were 0.2 eV too low on average and up to 0.7 (37 faces of 16 crystals), and five elements' mean surface energies within 21% of measurement; compounds' are untested."}, "notes": ["The surface stress is rough: in our test on one face of a metal, it went from 0.8 to 1.9 N/m with the mesh and the thickness.", "The cut breaks 20.9 Sr–Zn (3.35 Å), 10.4 Sr–Ge (3.60 Å), 10.4 Sr–In (3.60 Å) and 5.2 Zn–Ge (2.47 Å) bonds per nm², for the two new faces together.", "The slab's two sides differ, so its energy and stress are their means, and any pair of numbers is in the order of the terminations.", "The slab is bare and stoichiometric. A learned potential (PET-OMat) chose its cut and starting positions, from which r²SCAN relaxed it, with its middle held. A reconstruction may have been missed, and no other thickness was tried."], "values": {"mean_surface_energy_J_per_m2": 0.98, "work_function_eV": [2.09, 3.59], "mean_tensile_surface_stress_averaged_over_directions_N_per_m": -0.3, "outer_atoms_move_out_from_slab_middle_A": [{"Sr": -0.26}, {"Zn": -0.23}]}, "structure": {"cell": {"a": 4.375, "c": 10.95}, "sites": [["Sr", "2g", 0, 0.5, 0.2384], ["Zn", "1a", 0, 0, 0], ["Zn", "1b", 0.5, 0.5, 0], ["Zn", "2g", 0, 0.5, 0.6446], ["In", "1c", 0.5, 0.5, 0.5], ["Ge", "1d", 0, 0, 0.5], ["Ge", "2g", 0, 0.5, 0.8706]], "relaxed_in": "r²SCAN", "starting_structure": "a calculated one from the Alexandria database", "slab": {"atoms": 10, "thickness_A": 10.9, "surface_cell": {"a": 4.38, "b": 4.38, "gamma": 90.0}}}, "ground_state": {"method": "r²SCAN", "program": "dft", "energy_above_hull_meV_per_atom": 2, "magnetic_order": "none"}, "notes_on_the_results": {"notes": ["Another cut of this face gives 0.95 J/m², as the mean of its two sides."]}, "run_times": {"this_property": ["The learned potential PET-OMat, first guess at the structure, which DFT may not use (10 atoms): 8 s on 4 vCPUs (Intel Xeon).", "The learned potential PET-OMat, screening and relaxations of candidate slabs, 3 runs (at most 112 atoms): from 23 s (1 face) to 7.9 min (13 faces) on 16 vCPUs, summing to 8.8 min.", "r²SCAN relaxation in a fixed cell, 4 runs (cell with vacuum): from 31 s (10 atoms, 81 k-points, 5 steps) to 3.5 min (30 atoms, 36 k-points, 5 steps) on 16 vCPUs (Intel Xeon), summing to 7.3 min.", "r²SCAN single point, 7 runs: from 33 s (10 atoms, 1,014 k-points) to 2.9 min (40 atoms, 45 k-points, cell with vacuum) on 16 vCPUs (Intel Xeon), summing to 9.4 min.", "r²SCAN single point (10 atoms, 169 k-points, cell with vacuum): 2.0 min on 4 vCPUs (Intel Xeon).", "Together these used 6.9 vCPU-hours.", "These runs were for 4 cuts of its faces together."]}}